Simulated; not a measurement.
{"formula": "Ca2GaBiSb", "space_group": "Pmmn", "property": "relaxed structure and formation energy", "method": {"name": "r²SCAN+rVV10", "program": "dft"}, "notes": ["DFT took every step of the relaxation. No distortion of lower symmetry was looked for, except any that an order of spins or orbitals brings, so the crystal may be unstable against one.", "The values with spin–orbit coupling rest on a further run, with no atom moved and the spins started along c. All the others leave it out.", "The hull is built from a list of measured and predicted phases of these elements, in the same method. Most of those were relaxed by a learned potential and then loosely by DFT, which in a few left the potential's cell as it was.", "Without spin–orbit coupling, which lowers free atoms of Tl, Pb, Bi and Po, the cohesive energy is too high.", "The states at the Fermi level are averaged over about 0.1 eV.", "Our list of phases has no other structure of this formula, so none was compared."], "caution": "Some of these results are doubtful; see the notes after them.", "values": {"formation_energy_eV_per_atom": -0.758, "energy_above_hull_meV_per_atom": 99, "cohesive_energy_eV_per_atom": 3.32, "band_gap_eV": 0.0, "states_at_fermi_level_per_eV_per_atom": 0.28, "unenhanced_sommerfeld_coefficient_mJ_per_K2_per_mol_of_atoms": 0.67, "density_g_per_cm3": 5.61, "volume_Å3_per_atom": 28.46, "magnetic_order": "antiferromagnetic", "kind_of_order_is_decided_in_this_method": true, "net_moment_μB_per_formula_unit": 0.0, "formation_energy_with_spin_orbit_eV_per_atom": -0.748, "band_gap_with_spin_orbit_eV": 0.0, "states_at_fermi_level_with_spin_orbit_per_eV_per_atom": 0.32, "dimensions_of_bonding": 3, "is_polar": false, "nearest_neighbours_Å": {"Ga–Sb": 2.65, "Ga–Bi": 2.77, "Ca–Sb": 3.25}, "neighbours": {"Ca": "3 Sb (2 at 3.25 and 1 at 3.29 Å), 3 Ga (2 at 3.26 and 1 at 3.40 Å) and 3 Bi (2 at 3.38 and 1 at 3.57 Å)", "Ga": "1 Sb at 2.65 Å, 2 Bi at 2.77 Å and 6 Ca (4 at 3.26 and 2 at 3.40 Å)", "Bi": "2 Ga at 2.77 Å (107° apart) and 6 Ca (4 at 3.38 and 2 at 3.57 Å)", "Sb": "1 Ga at 2.65 Å and 6 Ca (4 at 3.25 and 2 at 3.29 Å)"}, "shortest_distances_of_other_pairs_Å": {"Bi–Sb": 3.72, "Ca–Ca": 3.91}, "lowest_mixture_of_other_formulas": [{"formula": "Ca5Ga2Bi6", "space_group": "Pbam", "share_of_atoms": 0.433, "formation_energy_eV_per_atom": -0.751, "structure_is_by_analogy": true}, {"formula": "CaGaSb", "space_group": "Cmcm", "share_of_atoms": 0.263, "formation_energy_eV_per_atom": -0.79, "structure_is_from": "Alexandria"}, {"formula": "Ca11GaSb9", "space_group": "Iba2", "share_of_atoms": 0.263, "formation_energy_eV_per_atom": -1.167, "structure_is_from": "the Materials Project"}, {"formula": "CaGa4", "space_group": "I4/mmm", "share_of_atoms": 0.042, "formation_energy_eV_per_atom": -0.43, "structure_is_from": "the Materials Project"}], "energy_above_that_mixture_meV_per_atom": 99}, "structure": {"origin_choice": 2, "cell": {"a": 4.472, "b": 8.762, "c": 7.262}, "sites": [["Ca", "4e", 0.25, 0.5268, 0.2432], ["Ga", "2a", 0.25, 0.25, 0.5721], ["Bi", "2b", 0.25, 0.75, 0.6541], ["Sb", "2a", 0.25, 0.25, 0.9372]], "relaxed_in": "r²SCAN+rVV10", "before_relaxation": {"source": "a calculated one from the Alexandria database", "space_group": "Pmmn", "origin_choice": 2, "cell": {"a": 4.564, "b": 8.872, "c": 7.247}, "sites": [["Ca", "4e", 0.25, 0.5314, 0.2441], ["Ga", "2a", 0.25, 0.25, 0.567], ["Bi", "2b", 0.25, 0.75, 0.6627], ["Sb", "2a", 0.25, 0.25, 0.9414]]}}, "notes_on_the_results": {"notes": ["Started from a learned potential's guess instead, DFT relaxes the crystal into another form, which isn't clearly lower.", "The formation energy is relative to fcc Ca, α-Ga, rhombohedral Bi and rhombohedral Sb.", "Only some starts reach its moments, and DFT often gives such a metal moments that the real one lacks, so this one's may not be real.", "It has no gap, as the valence and conduction bands overlap, by at least 0.66 eV.", "With spin–orbit coupling it has no gap, as the valence and conduction bands overlap by at least 0.59 eV. Without it there is none, as they overlap by at least 0.66 eV. The two overlaps come from different k-points, so a change in them needn't all be the coupling's."], "on_the_method": {"known_error": "On compounds with a large volume per atom in our tests, it missed measured formation enthalpies by 0.06 eV per atom and volumes by 1.7% on average. Its competing phases and elements may have used any of our builds. Put on one zero, their energies agreed within 0.13 meV per atom in nine of ten, but about one magnetic run in fifty ended in another state."}}, "run_times": {"relaxation_and_ground_state": ["The learned potential PET-MAD, first guess at the structure, which DFT may not use (10 atoms): 11 s on 4 vCPUs (AMD EPYC).", "r²SCAN+rVV10 single point, 10 runs (10 atoms): from 15 s (128 k-points, light settings) to 43 s (108 k-points, spin-polarised, light settings) on 4 vCPUs (Intel Xeon), summing to 4.3 min.", "r²SCAN+rVV10 single point, 13 runs: from 6 s (10 atoms, 120 k-points, spin-polarised, light settings) to 16 s (20 atoms, 60 k-points, spin-polarised, light settings) on 16 vCPUs, summing to 2.5 min.", "r²SCAN+rVV10 relaxation, 6 runs: from 11 s (10 atoms, 128 k-points, 6 steps) to 50 s (20 atoms, 160 k-points, spin-polarised, 4 steps) on 16 vCPUs, summing to 2.8 min.", "r²SCAN+rVV10 relaxation (10 atoms, 48 k-points, 5 steps): 33 s on 4 vCPUs (Intel Xeon).", "r²SCAN+rVV10 single point with band energies, 3 runs (20 atoms, 160 k-points, spin-polarised): from 48 s (bands at 10 k-points) to 77 s (bands at 160 k-points) on 16 vCPUs (AMD EPYC), summing to 2.9 min.", "r²SCAN+rVV10 single point with density of states (20 atoms, 36 k-points, 288-point k-mesh for the density of states, spin-polarised): 53 s on 16 vCPUs (AMD EPYC).", "r²SCAN+rVV10+SOC single point with density of states (20 atoms, 36 k-points, 288-point k-mesh for the density of states): 2.6 min on 16 vCPUs (AMD EPYC).", "r²SCAN+rVV10+SOC single point with band energies (20 atoms, 36 k-points, bands at 15 k-points): 60 s on 16 vCPUs (AMD EPYC).", "Together these used 3.7 vCPU-hours."]}}